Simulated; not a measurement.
{"formula": "Tm3Fe2Ge3", "space_group": "Cmcm", "property": "magnetic ground state among collinear orders", "method": {"name": "r²SCAN", "program": "our DFT code", "known_error": "On metals of V to Ni other than oxides and halides in our tests, it told rightly whether a magnet has a net moment or is an antiferromagnet in 82 of 96, made strong magnets' net moments 14% too large on average, and gave moments to 13 of 22 that have no magnetic order. Its competing phases and elements may have used one too. Put on one zero, their energies agreed within 0.13 meV per atom in nine of ten, but about one magnetic run in fifty ended in another state."}, "notes": ["The moments are spins alone, and a site's is that within a sphere whose radius is about 0.4 of its atom's shortest bond.", "A label such as Tm1 counts that element's sites, in the structure's order.", "The polarisation is averaged over about 0.1 eV.", "Moments that are too large can reverse the polarisation's sign, as they do in iron.", "Tm is calculated as trivalent, with its 4f electrons held in the core, so their moment and levels are left out. Its PAW file is pslibrary's, regenerated with an added f projector that was set by agreement with VASP.", "r²SCAN puts the magnetic metals Cr, Fe and Co too low in energy beside many of their compounds, so one that has been made can seem unstable, most of all where that element is among its competing phases.", "In our tests r²SCAN made most magnetic metals' net moments too large, a few by over half. A weak moment can be several times too large, and even a large one may not be real."], "caution": "Some of these results are doubtful; see the notes after them.", "structure": {"cell": {"a": 4.168, "b": 10.508, "c": 13.762}, "sites": [["Tm", "4c", 0, 0.1409, 0.25], ["Tm", "8f", 0, 0.4203, 0.1114], ["Fe", "8f", 0, 0.2855, 0.5882], ["Ge", "4c", 0, 0.8387, 0.25], ["Ge", "8f", 0, 0.1184, 0.0422]], "relaxed_in": "r²SCAN", "starting_structure": "a calculated one from the Materials Project"}, "values": {"magnetic_order_without_4f_moments": "ferrimagnetic", "kind_of_order_is_decided_in_this_method": true, "net_moment_without_4f_moments_μB_per_formula_unit": 0.37, "magnetisation_without_4f_moments_T": 0.028, "site_moments_without_4f_moments_μB": {"Tm1": [0.05, 0.01], "Tm2": [0.06, -0.06], "Fe": [2.62, -2.44]}, "spin_polarisation_at_fermi_level_percent_without_4f_moments": 10, "list_of_orders": [{"order": "spins opposed in all of the Fe–Fe pairs at 3.27 Å, none at 4.13 Å, none at 4.47 Å and all at 5.20 Å", "energy_meV_per_magnetic_atom": -37}, {"order": "the ground state's order (spins opposed in half of the Fe–Fe pairs at 3.27 Å, all at 4.13 Å, none at 4.47 Å and none at 5.20 Å)", "energy_meV_per_magnetic_atom": -34}, {"order": "spins opposed in half of the Fe–Fe pairs at 3.27 Å, all at 4.13 Å, all at 4.47 Å and none at 5.20 Å", "energy_meV_per_magnetic_atom": -29}, {"order": "spins opposed in all of the Fe–Fe pairs at 3.27 Å, none at 4.13 Å, all at 4.47 Å and all at 5.20 Å", "energy_meV_per_magnetic_atom": -25}, {"order": "parallel spins", "energy_meV_per_magnetic_atom": 0}]}, "ground_state": {"method": "r²SCAN", "program": "our DFT code", "energy_above_hull_meV_per_atom": 50}, "notes_on_the_results": {"notes": ["By their coarse meshes of k-points, the list's energies can be several meV off.", "Spins are opposed in half of the Fe–Fe pairs at 3.29 Å and in all at 4.17 Å.", "This is the lowest state found from 14 collinear starts. The list's distances and energies, per Fe, are from rougher runs with fewer k-points, on the structure relaxed from parallel spins. With the two compared states relaxed and with the full k-points, this state lies 60 meV per Fe below parallel spins. The order that is lowest in the list ends 7.2 meV per Fe above this one. The list leaves out further states, from −9.2 up.", "In its magnetic order, a distortion shifts atoms by up to 0.07 Å, which is averaged out in the structure that is given."]}}